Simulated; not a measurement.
{"material": "amorphous SiO₂/largely crystalline HfO₂ with an oxide layer of 75% Li and 25% Pr", "family": "dipole layers between amorphous silica and largely crystalline hafnia", "design": {"dopant": "Pr", "codopant": "Li", "share": 75}, "added_cations_1e14_per_cm2": {"Li": 5.44, "Pr": 1.81}, "method": "Learned potentials made this structure. NEP89 quenched the two films, and PET-MAD relaxed them, and then, with every mass set to 25 u, melted the middle of the stack at 5000 K, held it at 3200 K for 4.5 ps, cooled it to 1400 K in 9 ps and then to 100 K, and relaxed it. r²SCAN in our DFT code at 500 eV (PAW, Γ point, dipole correction) then relaxed it for up to 12 steps, towards 0.12 eV/Å. Atoms tagged 0 stayed where the potentials put them, and those tagged 2 moved as one body. The undoped stacks' and crystalline oxides' values were calculated beforehand in our DFT code, with the same PAW files. A threshold shift is the vacuum step of a blank, which is the same stack with a layer of HfO₂, less this stack's. The learned potential is poor for open 4f shells, so it melted La in place of Pr, and only the DFT relaxation tells the two apart. There Pr is trivalent, with its 4f electrons held in the core, so their levels are left out of the gap.", "check_against_measurements": "This method missed its check: for six elements, differences between mean shifts were 0.32 V off, where 0.25 was allowed and predicting no change gives 0.44. That supports a large change's direction, and not its size. The other quantities are unchecked. No measured shift was compared for Li. No measured shift was compared for Pr.", "limits": "There is no silicon channel, gate metal or fixed charge, and the layer was put at the interface by hand. The potentials have no explicit long-range electrostatics. PET-MAD's energies favour large dipoles more than r²SCAN's do, so it probably exaggerates differences between layers. The slab's free faces can set its gap. The melt's height is fixed by an assumed volume for each oxide, which the added thickness mostly repeats.", "note": "This is one small glass. Its step scatters from glass to glass by 0.6 to 1.2 V, depending on the layer, so only the mean of many is a prediction. A state's shares are as our DFT code divides it among the atoms, and another division would give other shares.", "caution": "Some of these results are doubtful; see the notes after them.", "zero_of_the_shifts": "The blank only adds HfO₂ to HfO₂, which should shift nothing, yet its vacuum step lies 0.26 ± 0.05 V from that of the stack with no layer, for an unknown cause. So the zero of these shifts is unsure by about that much, and those from the blank were mostly more negative than the measured ones.", "threshold_shift_of_all_cells_V": {"mean": -0.906, "standard_error": 0.068, "cells": 128, "mean_from_the_stack_with_no_layer": -0.641}, "r2SCAN": {"vacuum_step_hafnia_less_silica_eV": -1.08, "slab_gap_eV": 4.255, "highest_filled_state_shares": {"Si": 0.02, "O": 0.95, "Hf": 0.01, "Li": 0.0, "Pr": 0.01}, "lowest_empty_state_shares": {"Si": 0.0, "O": 0.39, "Hf": 0.59, "Li": 0.01, "Pr": 0.0}, "threshold_shift_V": -0.525, "largest_force_left_eV_per_angstrom": 0.267, "dopants": {"Li": {"effective_coordination_number": 3.02, "oxygen_bond_angstrom": 1.975, "share_of_its_oxygens_on_Si": 0.35, "share_of_its_oxygens_on_Hf": 0.71}, "Pr": {"effective_coordination_number": 4.44, "oxygen_bond_angstrom": 2.357, "share_of_its_oxygens_on_Si": 0.7, "share_of_its_oxygens_on_Hf": 0.7}}, "Si_O_Si_bridges": 38, "oxygens_on_one_Si": 20, "O_O_bonds": 0}, "structure_from_the_learned_potentials": {"cell_angstrom": [10.5, 10.5, 28.0], "elements": "Si Si O O Si O O Si O Si Si Si O O O O Si Si O O O O Si O O O O O Si O Si O O O O O Si O Si O Si O O O O O O O O O Si O Si Si Si Si O Si O O O O O Si Si O O O O O O Si O Hf O Hf O O O O O O O O O Hf O Hf Hf O O O O O O Hf Hf O Hf Hf O O O O O O Hf Hf O Hf Hf Hf O O Hf O Hf O O Hf O Hf O O Hf Hf O Hf O O O O O O Hf O O O O Hf O Hf O O O Li O Li O Li O O O Pr Pr Li Li Li", "tags": "01100001000110100010110101011010010101101011100000010111000111101101010122212111112121121221121211112112222111212221222222221211222111221122111111111111111111", "positions_angstrom": [[4.136, 7.156, 6.393], [6.089, 6.666, 17.966], [7.92, 3.606, 11.383], [8.192, 3.64, 8.711], [0.783, 10.255, 6.045], [3.46, 0.611, 9.077], [5.888, 6.121, 8.612], [1.122, 5.148, 10.776], [10.328, 5.417, 7.99], [1.398, 2.364, 6.539], [1.23, 7.497, 5.964], [4.757, 6.53, 11.668], [5.991, 9.448, 17.115], [1.045, 3.868, 6.115], [4.244, 2.535, 10.643], [9.166, 0.664, 8.91], [3.33, 0.616, 7.47], [4.938, 7.411, 9.008], [10.024, 4.89, 10.437], [4.761, 0.127, 6.93], [7.191, 2.647, 13.637], [7.403, 5.288, 13.524], [5.347, 4.935, 7.59], [3.388, 0.05, 11.569], [4.253, 4.158, 8.499], [1.648, 10.499, 14.152], [7.31, 9.97, 7.146], [8.96, 6.992, 12.302], [9.499, 8.226, 11.284], [4.71, 5.647, 6.274], [9.004, 3.687, 10.145], [0.608, 2.029, 7.92], [0.932, 1.259, 5.41], [0.995, 0.317, 10.13], [3.703, 7.352, 7.952], [2.146, 3.994, 10.233], [5.804, 9.42, 7.214], [1.218, 5.459, 12.322], [8.043, 3.89, 13.028], [8.168, 1.87, 6.765], [0.097, 1.309, 9.334], [9.794, 10.191, 6.641], [5.206, 7.135, 16.716], [5.784, 0.489, 10.681], [7.14, 7.851, 14.109], [0.265, 6.257, 5.521], [1.03, 7.616, 7.594], [5.348, 8.243, 6.146], [2.071, 10.156, 7.063], [5.714, 8.797, 8.718], [7.937, 3.423, 7.138], [9.954, 2.396, 10.392], [8.584, 0.428, 7.388], [4.238, 0.915, 10.523], [3.771, 3.957, 10.077], [7.45, 6.806, 12.925], [6.418, 3.913, 6.961], [10.377, 4.962, 6.428], [2.784, 7.264, 5.536], [4.29, 7.539, 10.47], [8.295, 9.266, 11.197], [4.422, 5.05, 11.096], [4.135, 3.081, 14.516], [0.256, 6.779, 8.759], [6.009, 3.756, 17.989], [6.364, 6.795, 11.729], [2.973, 2.084, 6.84], [9.773, 7.666, 9.728], [0.846, 8.879, 5.194], [0.221, 8.878, 12.186], [8.918, 4.305, 6.183], [3.084, 3.684, 15.564], [3.583, 0.226, 22.742], [10.202, 7.224, 21.278], [6.069, 1.975, 20.978], [8.929, 1.775, 18.702], [6.066, 5.474, 20.986], [2.477, 10.278, 18.111], [6.691, 5.175, 17.702], [2.128, 4.659, 14.671], [9.874, 1.966, 16.957], [2.46, 7.432, 18.185], [0.817, 8.972, 20.986], [3.567, 4.842, 16.667], [0.815, 5.475, 20.992], [0.346, 5.33, 14.136], [6.014, 0.108, 13.787], [2.29, 1.975, 22.37], [5.689, 1.84, 14.792], [8.831, 3.723, 22.747], [8.792, 1.98, 20.783], [4.383, 0.833, 16.144], [7.549, 0.254, 18.825], [3.545, 1.982, 20.786], [4.753, 0.156, 19.073], [10.202, 3.724, 21.275], [2.438, 0.274, 15.991], [9.816, 3.61, 19.028], [7.288, 9.466, 15.292], [8.407, 8.94, 18.646], [6.067, 8.973, 20.983], [0.791, 7.26, 14.581], [5.549, 2.894, 16.728], [3.543, 8.972, 20.79], [3.58, 3.724, 22.745], [8.789, 5.473, 20.79], [2.288, 5.473, 22.375], [0.482, 3.606, 17.316], [3.384, 8.966, 16.064], [4.177, 8.878, 17.936], [2.288, 8.973, 22.374], [0.189, 9.155, 14.242], [8.831, 0.227, 22.737], [8.83, 7.224, 22.748], [7.537, 8.973, 22.371], [9.57, 3.866, 13.508], [10.205, 0.225, 21.27], [6.39, 3.723, 22.796], [3.54, 5.473, 20.788], [7.539, 1.975, 22.367], [3.58, 7.223, 22.743], [4.955, 0.225, 21.272], [6.392, 0.226, 22.796], [1.14, 3.723, 22.802], [3.222, 5.479, 18.642], [7.537, 5.473, 22.373], [4.89, 7.041, 19.086], [5.979, 0.928, 17.681], [1.142, 0.225, 22.796], [1.14, 7.226, 22.806], [6.389, 7.225, 22.799], [8.946, 10.175, 14.269], [8.607, 8.927, 16.695], [7.204, 0.998, 15.996], [4.952, 3.724, 21.271], [8.791, 8.97, 20.788], [7.092, 2.695, 18.56], [10.133, 10.481, 19.057], [0.817, 1.976, 20.983], [4.952, 7.222, 21.272], [10.075, 7.64, 18.996], [0.957, 8.922, 18.23], [4.788, 4.003, 19.043], [7.372, 7.28, 18.683], [1.819, 4.236, 18.675], [3.083, 1.22, 19.173], [2.121, 2.536, 16.294], [8.692, 5.711, 18.918], [10.342, 4.938, 16.118], [1.567, 0.14, 11.97], [1.454, 6.415, 9.813], [4.11, 6.992, 13.044], [0.729, 9.49, 16.364], [3.352, 6.866, 15.11], [7.646, 0.731, 11.794], [4.728, 9.752, 12.572], [2.372, 9.641, 9.968], [8.993, 1.367, 15.404]]}, "structure_after_r2SCAN": {"cell_angstrom": [10.5, 10.5, 28.0], "elements": "Si Si O O Si O O Si O Si Si Si O O O O Si Si O O O O Si O O O O O Si O Si O O O O O Si O Si O Si O O O O O O O O O Si O Si Si Si Si O Si O O O O O Si Si O O O O O O Si O Hf O Hf O O O O O O O O O Hf O Hf Hf O O O O O O Hf Hf O Hf Hf O O O O O O Hf Hf O Hf Hf Hf O O Hf O Hf O O Hf O Hf O O Hf Hf O Hf O O O O O O Hf O O O O Hf O Hf O O O Li O Li O Li O O O Pr Pr Li Li Li", "tags": "01100001000110100010110101011010010101101011100000010111000111101101010122212111112121121221121211112112222111212221222222221211222111221122111111111111111111", "positions_angstrom": [[4.136, 7.156, 6.393], [6.148, 6.558, 17.244], [7.797, 3.73, 11.21], [8.192, 3.64, 8.711], [0.783, 10.255, 6.045], [3.46, 0.611, 9.077], [5.888, 6.121, 8.612], [1.142, 5.099, 10.737], [10.328, 5.417, 7.99], [1.398, 2.364, 6.539], [1.23, 7.497, 5.964], [4.726, 6.461, 11.603], [6.183, 9.277, 16.566], [1.045, 3.868, 6.115], [4.156, 2.524, 10.674], [9.166, 0.664, 8.91], [3.33, 0.616, 7.47], [4.938, 7.411, 9.008], [10.047, 4.862, 10.432], [4.761, 0.127, 6.93], [7.063, 2.384, 13.212], [7.309, 5.041, 13.524], [5.347, 4.935, 7.59], [3.505, -0.001, 11.521], [4.253, 4.158, 8.499], [1.351, 10.473, 13.901], [7.31, 9.97, 7.146], [8.961, 6.593, 12.248], [9.353, 7.962, 11.254], [4.71, 5.647, 6.274], [8.987, 3.709, 10.119], [0.608, 2.029, 7.92], [0.932, 1.259, 5.41], [0.985, 0.37, 10.178], [3.703, 7.352, 7.952], [2.06, 3.928, 10.059], [5.804, 9.42, 7.214], [1.317, 5.302, 12.306], [7.906, 3.698, 12.839], [8.168, 1.87, 6.765], [0.1, 1.342, 9.343], [9.794, 10.191, 6.641], [5.117, 7.016, 16.102], [5.879, 0.641, 10.361], [7.132, 7.634, 13.877], [0.265, 6.257, 5.521], [1.03, 7.616, 7.594], [5.348, 8.243, 6.146], [2.071, 10.156, 7.063], [5.714, 8.797, 8.718], [7.937, 3.423, 7.138], [9.878, 2.379, 10.401], [8.584, 0.428, 7.388], [4.31, 0.915, 10.471], [3.693, 3.908, 10.03], [7.393, 6.504, 12.803], [6.418, 3.913, 6.961], [10.377, 4.962, 6.428], [2.784, 7.264, 5.536], [4.325, 7.559, 10.47], [8.01, 8.808, 11.188], [4.179, 5.042, 11.085], [3.806, 2.799, 13.982], [0.256, 6.779, 8.759], [6.056, 3.622, 17.309], [6.346, 6.43, 11.589], [2.973, 2.084, 6.84], [9.675, 7.561, 9.671], [0.846, 8.879, 5.194], [0.018, 8.668, 12.114], [8.918, 4.305, 6.183], [2.961, 3.453, 15.18], [3.631, 0.046, 22.08], [10.251, 7.044, 20.616], [6.117, 1.794, 20.316], [9.041, 1.632, 18.031], [6.115, 5.294, 20.324], [2.617, 10.131, 17.662], [6.673, 5.049, 16.993], [1.592, 4.301, 14.742], [9.871, 1.907, 16.25], [2.62, 7.287, 17.574], [0.866, 8.792, 20.324], [3.666, 4.694, 16.02], [0.863, 5.295, 20.33], [-0.02, 5.289, 13.868], [5.885, -0.147, 13.347], [2.338, 1.795, 21.708], [5.468, 1.627, 14.253], [8.879, 3.543, 22.085], [8.84, 1.8, 20.121], [4.405, 0.626, 15.745], [7.693, 0.103, 18.149], [3.593, 1.801, 20.124], [4.883, -0.013, 18.478], [10.25, 3.544, 20.613], [2.381, 0.146, 15.62], [9.941, 3.416, 18.423], [7.197, 9.432, 14.705], [8.555, 8.812, 17.853], [6.116, 8.793, 20.321], [0.604, 7.152, 14.35], [5.536, 2.772, 16.07], [3.591, 8.792, 20.128], [3.629, 3.544, 22.083], [8.837, 5.293, 20.128], [2.337, 5.293, 21.713], [0.411, 3.609, 16.619], [3.407, 8.873, 15.462], [4.304, 8.764, 17.285], [2.337, 8.792, 21.712], [-0.091, 9.095, 14.188], [8.88, 0.047, 22.075], [8.878, 7.044, 22.086], [7.586, 8.792, 21.709], [9.436, 3.593, 13.302], [10.254, 0.044, 20.608], [6.438, 3.543, 22.134], [3.588, 5.293, 20.126], [7.588, 1.795, 21.705], [3.628, 7.043, 22.081], [5.004, 0.045, 20.61], [6.44, 0.046, 22.134], [1.188, 3.542, 22.14], [3.353, 5.349, 18.006], [7.586, 5.293, 21.711], [5.051, 6.924, 18.464], [6.075, 0.831, 17.127], [1.191, 0.045, 22.134], [1.188, 7.046, 22.144], [6.438, 7.044, 22.137], [8.786, 10.247, 13.648], [8.86, 8.902, 15.871], [7.134, 0.911, 15.405], [5.0, 3.544, 20.609], [8.84, 8.79, 20.126], [7.178, 2.583, 17.871], [10.232, 10.35, 18.444], [0.866, 1.796, 20.321], [5.001, 7.042, 20.61], [10.151, 7.456, 18.36], [1.17, 8.744, 17.962], [4.841, 3.792, 18.393], [7.519, 7.158, 17.8], [1.739, 4.438, 17.892], [3.217, 1.228, 18.428], [2.224, 2.288, 16.103], [8.917, 5.666, 18.107], [9.844, 4.986, 15.787], [1.654, 0.298, 12.007], [1.44, 6.427, 9.841], [4.162, 7.104, 12.938], [0.839, 9.29, 16.104], [2.987, 6.733, 14.779], [7.802, 0.498, 11.413], [4.558, 9.256, 12.438], [2.377, 9.71, 9.995], [8.808, 1.549, 14.664]]}, "notes_on_the_results": {"known_limit": "Where our DFT code holds a lanthanide's 4f shell in the core, it uses pslibrary's PAW files with an added f projector. That projector was set by agreement with VASP, so a repeat in VASP isn't wholly independent. "}, "run_times": ["melt and quench of 2 cells with the learned potential PET-MAD, 64 runs (158 atoms): 2,025 to 6,160 s each on 4 vCPUs (AMD EPYC, Intel Xeon).", "r²SCAN relaxation in our DFT code, 128 runs (158 atoms): 114 to 981 s each on 16 vCPUs (AMD EPYC, Intel Xeon).", "HSE06 single point in our DFT code, 4 runs (158 atoms): 711 to 928 s each on 16 vCPUs (Intel Xeon)."]}